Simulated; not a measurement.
{"material": "amorphous SiO₂/largely crystalline HfO₂ with an oxide layer of 75% Ta and 25% V", "family": "dipole layers between amorphous silica and largely crystalline hafnia", "design": {"dopant": "Ta", "codopant": "V", "share": 25}, "added_cations_1e14_per_cm2": {"Ta": 5.44, "V": 1.81}, "method": "Learned potentials made this structure. NEP89 quenched the two films, and PET-MAD relaxed them, and then, with every mass set to 25 u, melted the middle of the stack at 5000 K, held it at 3200 K for 4.5 ps, cooled it to 1400 K in 9 ps and then to 100 K, and relaxed it. r²SCAN at 500 eV (PAW, Γ point, dipole correction) then relaxed it for up to 12 steps, towards 0.12 eV/Å. Atoms tagged 0 stayed where the potentials put them, and those tagged 2 moved as one body. The undoped stacks' and crystalline oxides' values were calculated beforehand in the DFT code, with the same PAW files. A threshold shift is the vacuum step of a blank, which is the same stack with a layer of HfO₂, less this stack's.", "check_against_measurements": "This method missed its check: for six elements, differences between mean shifts were 0.32 V off, where 0.25 was allowed and predicting no change gives 0.44. That supports a large change's direction, and not its size. The other quantities are unchecked. No measured shift was compared for V.", "limits": "There is no silicon channel, gate metal or fixed charge, and the layer was put at the interface by hand. The potentials have no explicit long-range electrostatics. PET-MAD's energies favour large dipoles more than r²SCAN's do, so it probably exaggerates differences between layers. The slab's free faces can set its gap. The melt's height is fixed by an assumed volume for each oxide, which the added thickness mostly repeats.", "note": "This is one small glass. Its step scatters from glass to glass by 0.6 to 1.2 V, depending on the layer, so only the mean of many is a prediction. A state's shares are as the DFT code divides it among the atoms, and another division would give other shares.", "zero_of_the_shifts": "The blank only adds HfO₂ to HfO₂, which should shift nothing, yet its vacuum step lies 0.26 ± 0.05 V from that of the stack with no layer, for an unknown cause. So the zero of these shifts is unsure by about that much, and those from the blank were mostly more negative than the measured ones. This layer's mean shift is negative from the blank and positive from the stack with no layer, so the calculation doesn't show which way it moves a threshold.", "threshold_shift_of_all_cells_V": {"mean": -0.199, "standard_error": 0.051, "cells": 126, "mean_from_the_stack_with_no_layer": 0.058}, "r2SCAN": {"vacuum_step_hafnia_less_silica_eV": -1.632, "slab_gap_eV": 2.374, "highest_filled_state_shares": {"O": 0.95, "Si": 0.0, "Hf": 0.05, "V": 0.0, "Ta": 0.0}, "lowest_empty_state_shares": {"O": 0.27, "Si": 0.0, "Hf": 0.02, "V": 0.68, "Ta": 0.04}, "threshold_shift_V": -0.013, "largest_force_left_eV_per_angstrom": 0.291, "dopants": {"Ta": {"effective_coordination_number": 4.96, "oxygen_bond_angstrom": 1.936, "share_of_its_oxygens_on_Si": 0.22, "share_of_its_oxygens_on_Hf": 0.44}, "V": {"effective_coordination_number": 4.14, "oxygen_bond_angstrom": 1.732, "share_of_its_oxygens_on_Si": 0.0, "share_of_its_oxygens_on_Hf": 0.38}}, "Si_O_Si_bridges": 45, "oxygens_on_one_Si": 6, "O_O_bonds": 0}, "structure_from_the_learned_potentials": {"cell_angstrom": [10.5, 10.5, 30.0], "elements": "O O O O O O Si Si Si O O O Si O Si Si Si Si O O O O O Si O O O Si O O Si O O O Si O O O Si O O Si O O O O O Si Si O Si O O O O O Si O O Si O Si O Si Si Si O O Si O O O O Hf Hf O Hf Hf O O Hf O O O Hf O O O O O O O Hf O Hf O O O O O Hf Hf O O O Hf Hf Hf O Hf O Hf O O O Hf O Hf O O O O O Hf O O O O O Hf O O Hf O Hf O O O Hf O O Hf Hf O V O O Ta O O O O O V O O O O O Ta Ta Ta Ta O O Ta O O O O O O", "tags": "1100110000001101000110000111010110110110110000010000101110000101010101111222211212222121212221212122212221121111211212122121111222121111111122121111111111111111111111111111", "positions_angstrom": [[10.052, 5.064, 12.52], [1.515, 5.321, 10.856], [2.245, 6.961, 6.075], [9.739, 0.756, 5.289], [0.129, 1.098, 10.791], [6.497, 10.282, 10.672], [4.377, 3.445, 6.857], [8.325, 4.834, 6.637], [2.793, 5.748, 7.004], [3.972, 4.904, 6.224], [1.731, 2.239, 8.927], [9.006, 8.667, 5.616], [4.348, 0.163, 13.636], [4.255, 9.474, 12.531], [6.05, 4.673, 8.865], [6.871, 0.438, 12.129], [5.438, 9.182, 6.693], [8.047, 7.608, 6.414], [8.058, 1.578, 7.06], [2.235, 2.48, 11.362], [3.836, 8.183, 10.244], [2.16, 9.079, 7.826], [0.265, 2.458, 6.865], [9.608, 6.411, 8.648], [4.755, 3.789, 8.417], [6.745, 3.984, 10.189], [3.853, 5.898, 11.181], [0.523, 10.112, 11.23], [3.973, 8.956, 6.018], [6.788, 4.199, 12.986], [6.451, 1.424, 6.937], [7.397, 1.942, 11.771], [1.764, 6.406, 13.173], [10.213, 9.863, 7.496], [10.44, 4.984, 10.982], [10.354, 3.51, 10.343], [1.187, 9.284, 5.418], [5.614, 6.168, 9.352], [3.437, 2.738, 12.388], [9.506, 5.06, 7.75], [9.474, 6.01, 10.19], [2.568, 5.498, 12.094], [5.422, 9.258, 8.336], [1.712, 4.614, 7.475], [3.032, 2.526, 6.743], [6.487, 8.022, 6.287], [5.645, 2.652, 6.225], [4.121, 6.673, 9.754], [9.346, 2.083, 6.199], [3.34, 6.514, 8.316], [2.411, 8.58, 6.29], [6.914, 4.845, 7.484], [5.83, 0.732, 13.357], [8.411, 7.38, 8.022], [0.209, 9.223, 9.943], [7.783, 9.81, 12.859], [0.998, 2.366, 10.357], [0.404, 7.352, 8.419], [8.251, 6.157, 5.7], [1.647, 2.975, 7.498], [6.047, 0.08, 6.134], [3.561, 9.523, 11.07], [5.942, 1.275, 8.47], [6.465, 3.284, 11.644], [10.173, 9.781, 5.875], [5.52, 0.009, 9.384], [8.738, 3.546, 5.715], [4.084, 0.224, 10.102], [0.667, 8.96, 8.44], [4.896, 2.848, 11.684], [2.077, 9.892, 11.475], [3.404, 1.482, 13.437], [2.556, 7.046, 20.481], [2.148, 4.42, 23.179], [9.145, 4.413, 23.185], [0.396, 0.278, 22.887], [0.401, 7.003, 24.28], [7.36, 7.976, 20.459], [5.599, 2.304, 19.27], [7.399, 5.529, 22.9], [9.152, 0.137, 19.356], [7.399, 0.28, 22.894], [5.65, 5.859, 24.711], [0.38, 3.0, 22.696], [3.897, 1.75, 24.28], [7.326, 6.893, 18.733], [2.146, 0.61, 24.697], [2.872, 7.727, 17.345], [5.645, 3.048, 24.665], [2.23, 9.666, 21.043], [2.156, 8.303, 24.643], [3.915, 8.252, 22.692], [0.392, 1.751, 24.279], [7.985, 1.21, 17.956], [3.906, 7.005, 24.28], [7.63, 3.158, 15.934], [9.152, 8.3, 24.657], [9.118, 4.0, 20.935], [2.152, 5.863, 24.703], [2.14, 3.05, 24.646], [5.652, 9.665, 23.176], [0.401, 7.82, 20.534], [9.148, 0.605, 24.705], [3.901, 0.28, 22.885], [5.656, 8.301, 24.655], [5.411, 3.631, 17.59], [6.128, 0.395, 19.169], [5.651, 4.414, 23.188], [3.989, 9.866, 19.06], [3.963, 5.37, 20.462], [5.3, 7.01, 20.567], [7.173, 3.16, 20.484], [5.643, 0.605, 24.703], [7.695, 1.208, 20.405], [0.579, 10.015, 14.995], [7.395, 1.751, 24.287], [4.556, 4.945, 18.685], [9.147, 9.664, 23.178], [2.165, 4.327, 21.013], [9.154, 5.858, 24.709], [3.905, 3.001, 22.699], [0.351, 8.202, 16.83], [3.903, 5.527, 22.895], [1.898, 0.226, 19.35], [0.436, 6.649, 18.809], [5.623, 4.333, 21.125], [3.572, 2.929, 16.962], [9.139, 3.048, 24.663], [7.393, 2.998, 22.702], [2.15, 9.669, 23.172], [9.128, 9.27, 21.002], [0.398, 5.526, 22.894], [3.974, 8.503, 20.622], [2.086, 2.265, 19.099], [0.513, 3.202, 20.508], [0.186, 1.221, 20.226], [0.012, 3.93, 18.704], [7.446, 4.141, 18.738], [9.077, 1.924, 16.431], [5.793, 9.576, 20.948], [0.395, 8.25, 22.694], [7.404, 7.005, 24.287], [8.995, 5.505, 18.864], [7.405, 8.249, 22.697], [0.759, 9.777, 16.612], [10.238, 0.406, 17.486], [5.431, 0.349, 17.245], [7.474, 7.488, 16.727], [0.459, 9.316, 19.213], [9.123, 4.93, 14.777], [9.125, 6.764, 20.555], [8.272, 8.928, 15.862], [7.534, 9.362, 18.957], [1.53, 6.707, 17.32], [10.282, 9.744, 12.574], [0.518, 2.734, 16.342], [8.901, 6.255, 17.026], [2.198, 5.148, 17.814], [5.615, 4.553, 15.854], [9.171, 9.6, 14.106], [4.264, 9.473, 16.899], [7.209, 4.644, 14.796], [1.832, 3.329, 17.517], [4.078, 9.943, 15.077], [2.335, 10.318, 17.276], [0.034, 6.052, 14.11], [3.051, 4.2, 12.982], [7.027, 6.546, 15.173], [1.087, 6.049, 15.764], [9.681, 7.65, 14.052], [8.909, 0.833, 14.835], [5.568, 8.152, 16.965]]}, "structure_after_r2SCAN": {"cell_angstrom": [10.5, 10.5, 30.0], "elements": "O O O O O O Si Si Si O O O Si O Si Si Si Si O O O O O Si O O O Si O O Si O O O Si O O O Si O O Si O O O O O Si Si O Si O O O O O Si O O Si O Si O Si Si Si O O Si O O O O Hf Hf O Hf Hf O O Hf O O O Hf O O O O O O O Hf O Hf O O O O O Hf Hf O O O Hf Hf Hf O Hf O Hf O O O Hf O Hf O O O O O Hf O O O O O Hf O O Hf O Hf O O O Hf O O Hf Hf O V O O Ta O O O O O V O O O O O Ta Ta Ta Ta O O Ta O O O O O O", "tags": "1100110000001101000110000111010110110110110000010000101110000101010101111222211212222121212221212122212221121111211212122121111222121111111122121111111111111111111111111111", "positions_angstrom": [[10.04, 5.196, 12.6], [1.5, 5.387, 10.894], [2.245, 6.961, 6.075], [9.739, 0.756, 5.289], [0.158, 1.145, 10.889], [6.818, 10.257, 10.554], [4.377, 3.445, 6.857], [8.325, 4.834, 6.637], [2.793, 5.748, 7.004], [3.972, 4.904, 6.224], [1.731, 2.239, 8.927], [9.006, 8.667, 5.616], [4.495, 0.207, 13.468], [4.181, 9.422, 12.536], [6.05, 4.673, 8.865], [7.141, 0.508, 11.973], [5.438, 9.182, 6.693], [8.047, 7.608, 6.414], [8.058, 1.578, 7.06], [2.337, 2.542, 11.311], [3.904, 8.197, 10.192], [2.16, 9.079, 7.826], [0.265, 2.458, 6.865], [9.608, 6.411, 8.648], [4.755, 3.789, 8.417], [6.821, 4.029, 10.143], [3.85, 5.928, 11.174], [0.602, 10.132, 11.157], [3.973, 8.956, 6.018], [7.018, 4.33, 12.888], [6.451, 1.424, 6.937], [7.534, 2.051, 11.661], [1.804, 6.465, 13.184], [10.213, 9.863, 7.496], [10.432, 5.036, 11.053], [10.392, 3.543, 10.447], [1.187, 9.284, 5.418], [5.621, 6.166, 9.349], [3.518, 2.814, 12.354], [9.506, 5.06, 7.75], [9.475, 6.016, 10.195], [2.578, 5.54, 12.105], [5.422, 9.258, 8.336], [1.712, 4.614, 7.475], [3.032, 2.526, 6.743], [6.487, 8.022, 6.287], [5.645, 2.652, 6.225], [4.135, 6.673, 9.737], [9.346, 2.083, 6.199], [3.34, 6.514, 8.316], [2.411, 8.58, 6.29], [6.914, 4.845, 7.484], [5.958, 0.69, 13.06], [8.411, 7.38, 8.022], [0.137, 9.27, 9.907], [8.158, 10.07, 12.809], [1.038, 2.396, 10.385], [0.404, 7.352, 8.419], [8.251, 6.157, 5.7], [1.647, 2.975, 7.498], [6.047, 0.08, 6.134], [3.659, 9.535, 11.011], [5.942, 1.275, 8.47], [6.581, 3.372, 11.608], [10.173, 9.781, 5.875], [5.697, -0.02, 9.38], [8.738, 3.546, 5.715], [4.363, 0.261, 10.229], [0.667, 8.96, 8.44], [5.004, 3.001, 11.729], [2.179, 10.044, 11.136], [3.548, 1.524, 13.361], [3.27, 7.31, 20.164], [2.947, 4.68, 22.88], [9.944, 4.674, 22.886], [1.195, 0.538, 22.588], [1.2, 7.263, 23.981], [8.108, 8.215, 20.223], [6.385, 2.508, 19.012], [8.198, 5.789, 22.601], [9.861, 0.392, 19.076], [8.198, 0.54, 22.595], [6.45, 6.12, 24.412], [1.18, 3.26, 22.397], [4.696, 2.01, 23.981], [7.962, 6.984, 18.584], [2.945, 0.87, 24.398], [3.547, 8.111, 17.028], [6.444, 3.308, 24.366], [2.91, 9.89, 20.761], [2.955, 8.563, 24.344], [4.714, 8.512, 22.393], [1.191, 2.012, 23.98], [8.49, 1.325, 17.63], [4.705, 7.266, 23.981], [7.548, 3.176, 15.92], [9.951, 8.561, 24.358], [9.929, 4.296, 20.717], [2.951, 6.124, 24.404], [2.939, 3.31, 24.347], [6.45, 9.925, 22.877], [1.215, 8.178, 20.251], [9.947, 0.865, 24.406], [4.7, 0.54, 22.586], [6.455, 8.562, 24.356], [5.702, 3.272, 17.06], [6.874, 0.624, 18.787], [6.45, 4.674, 22.889], [4.616, 10.181, 18.843], [4.774, 5.502, 20.042], [5.988, 7.223, 20.204], [7.965, 3.398, 20.144], [6.442, 0.865, 24.404], [8.436, 1.429, 20.094], [0.993, 10.414, 14.718], [8.194, 2.011, 23.988], [5.228, 4.717, 18.357], [9.946, 9.924, 22.879], [2.981, 4.567, 20.731], [9.953, 6.118, 24.41], [4.704, 3.261, 22.4], [1.069, 8.556, 16.48], [4.702, 5.787, 22.596], [2.597, 0.567, 19.099], [1.235, 6.995, 18.495], [6.443, 4.604, 20.801], [3.833, 2.972, 16.424], [9.938, 3.308, 24.364], [8.192, 3.258, 22.403], [2.948, 9.929, 22.873], [9.922, 9.567, 20.729], [1.197, 5.786, 22.595], [4.693, 8.715, 20.333], [2.733, 2.605, 18.768], [1.294, 3.491, 20.268], [0.872, 1.529, 19.936], [0.868, 4.389, 18.523], [8.588, 4.223, 18.458], [9.424, 2.358, 16.173], [6.558, 9.78, 20.626], [1.194, 8.511, 22.395], [8.203, 7.265, 23.988], [9.79, 5.809, 18.616], [8.204, 8.51, 22.398], [1.332, 10.168, 16.319], [10.75, 0.758, 17.155], [5.771, 0.946, 17.003], [8.026, 7.717, 16.702], [1.189, 9.651, 18.878], [9.333, 4.732, 14.991], [9.935, 7.093, 20.258], [8.684, 9.208, 15.742], [8.34, 9.501, 18.676], [2.224, 6.988, 17.044], [10.602, 9.552, 12.534], [0.873, 3.126, 16.16], [9.624, 6.703, 16.814], [3.016, 5.475, 17.428], [5.686, 4.624, 15.525], [9.536, 9.836, 14.07], [4.763, 9.799, 16.774], [7.346, 4.744, 14.73], [2.304, 3.692, 17.193], [4.484, 10.081, 14.96], [2.899, 10.73, 17.051], [0.153, 6.102, 14.22], [3.055, 4.238, 12.993], [7.377, 6.608, 15.349], [1.459, 6.145, 15.7], [9.887, 7.722, 14.112], [9.305, 1.156, 14.661], [6.231, 8.688, 17.049]]}, "run_times": ["melt and quench of 2 cells with the learned potential PET-MAD, 64 runs (172 atoms): 2,149 to 5,078 s each on 4 vCPUs (AMD EPYC, Intel Xeon).", "r²SCAN relaxation, 128 runs (172 atoms): 144 to 738 s each on 16 vCPUs (AMD EPYC, Intel Xeon).", "HSE06 single point, 4 runs (172 atoms): 580 to 1,245 s each on 16 vCPUs (AMD EPYC, Intel Xeon)."]}